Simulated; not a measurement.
{"property": "hyperfine couplings of a paramagnetic defect, as ESR and ENDOR would see them", "host": "rutile TiO₂", "formula": "TiO2", "defect": "Ga on a site of Ti", "symbol": "Ga_Ti", "charge": 0, "spin_S": "1/2", "method": "Every coupling is calculated by DFT, and not measured, in the plane-wave PAW program VASP 6.6.1 (a patched build), with the tensors as in Szász, Hornos, Marsman and Gali (Phys. Rev. B 88, 075202). Each is under its method's name: the screened hybrid HSE06; DD-PBE0, an unscreened hybrid with a share of 1/ε∞ = 0.143 of exact exchange (with ε∞ from r²SCAN in our DFT code); the meta-GGA r²SCAN; or the GGA PBEsol. With less exact exchange a trapped carrier tends to spread further. The cell has 144 sites, on r²SCAN's lattice from our DFT code, with the Γ point alone, a cutoff of 405 eV and the PAW files Ga_d_GW, O and Ti_sv. The starting structure and the spin came from an earlier search over sites, shapes and spins, in r²SCAN and HSE06 in our DFT code. HSE06 relaxed it at that spin, aiming at forces under 0.05 eV/Å. Each method was then made self-consistent at that one structure and spin, from HSE06's orbitals. The contact term includes VASP's perturbative term for the core's polarisation at O and Ti, which VASP finds with a GGA's potential in every method. It leaves out the frozen core's polarisation at Ga. The calculation is scalar-relativistic, with no spin–orbit coupling, and so has no g shift and no orbital term. It has no vibrations either. Nuclear spins, moments and abundances are from EasySpin's table, after Stone (IAEA INDC(NDS)-0658 and 0650).", "lab_check": "For nuclei other than transition-metal guests' own, the method passed its check against 73 measured couplings of 45 centres: HSE06's median error in a coupling's size was 7%, with 65 within 30%. DD-PBE0's was 7%, r²SCAN's 10% and PBEsol's 19%. HSE06's median error in 16 measured quadrupole couplings' sizes was 8%, and 58 of 71 centres had the point group of their source's model. Signs weren't checked, and many of the measured values were read from abstracts or from others' tables. Another 8 measured centres have no finished calculation.", "known_error": "In tests in HSE06 on a few centres, the largest coupling of the atom with the most spin changed by up to 7% in a cell twice as large (5 centres, in SiC, AlN, Si₃N₄ and HfO₂), by up to 3% with a higher cutoff and finer grids (9 centres), and by under 1% when relaxed further (10). In the first two of those tests, weaker couplings changed by up to 11% and 6%. All of those were at the Γ point. For five more centres in smaller cells of InGaZnO₄, In₂O₃ and ZnO, three of them at a mean-value point, the higher cutoff and finer grids changed none by over 4%. In narrower gaps the spin reaches further, and the errors are larger: for Se⁺ in Si, in PBEsol, 512 sites on a mesh changed the nearest Si's coupling by about 20%, and a weaker one by over a factor of two. Each PAW file was tested on a few small radicals or free ions, against all-electron X2C in PySCF in the same functional, with the coupling's operator by our own code. Each isotope below has VASP's error in a for the worst test with s-like spin, and for the worst with pure p or d spin, whose a comes from polarisation alone, where there was such a test. Those errors are percentages of the all-electron HSE06 value, and a positive one lies on the side away from zero. With p or d spin, much of r²SCAN's and PBEsol's difference from HSE06 in a is this error in the core's treatment, so b and the atoms' spins compare the functionals more fairly. The field gradients weren't tested in that way. Quadrupole couplings of B, Zn, Ga, Ge and In may be somewhat off. Searching 61 defects again, with three times the random moves, found a lower state at 7 of their 183 stable charges (4%).", "definitions": "Couplings are for H = S·A·I, with the state's whole spin S, and include the sign of the isotope's magnetic moment. The isotropic part a is the contact term. The axial part b is half of the dipolar principal value of largest size, so an axial tensor has a + 2b along its axis and a − b across it. At g = 2, 28.0 MHz splits a line by 1 mT. Vzz is the electric field gradient's principal value of largest size, and η is |Vxx − Vyy|/|Vzz|. In the methods other than HSE06, b and Vzz are from the principal values whose axes lie nearest to HSE06's. An atom's spin is the net spin, in electrons, of all the space that is nearer to it than to any other atom, so a vacancy's is shared among its neighbours. The parts by angular momentum are those within its PAW sphere, which misses much of a diffuse orbital and can take in some of a neighbour's. Places are in Å from the defect's middle. They and the axes are in the Cartesian frame of the primitive cell below. A small v is a vacancy.", "structure_in_HSE06": {"in_words": "One Ga lies on a 6-fold site of Ti, with 6 O at 1.93 to 2.04 Å.", "atoms_as_element_x_y_z_spin": ["Ga 0.00 0.00 0.00 -0.01", "O -0.87 0.87 -1.49 0.00", "O -0.86 0.86 1.54 0.00", "O 0.94 -0.95 -1.47 0.00", "O 1.46 1.35 0.04 0.01", "O -1.35 -1.46 0.04 0.01", "O 0.96 -0.97 1.51 0.89"]}, "spin_on_all_atoms_by_element": {"HSE06": {"Ga": -0.01, "O": 1.06, "Ti": -0.05}, "DD-PBE0": {"Ga": -0.01, "O": 1.07, "Ti": -0.06}, "r²SCAN": {"Ga": -0.01, "O": 1.08, "Ti": -0.07}, "PBEsol": {"Ga": -0.01, "O": 1.1, "Ti": -0.1}}, "isotopes": {"⁶⁹Ga": {"I": "3/2", "γ/2π_MHz/T": 10.248, "Q_barn": 0.171, "natural_abundance_percent": 60.108, "tests_on_radicals": {"with s-like spin": {"all_electron_a_in_HSE06_MHz": 1783, "VASP's_error_percent": {"HSE06": -1, "r²SCAN": -3, "PBEsol": 0}}, "with pure p spin": {"all_electron_a_in_HSE06_MHz": -310, "VASP's_error_percent": {"HSE06": 22, "r²SCAN": 31, "PBEsol": 5}}, "VASP's_error_in_b_in_HSE06_percent": -2}}, "¹⁷O": {"I": "5/2", "γ/2π_MHz/T": -5.774, "Q_barn": -0.0256, "natural_abundance_percent": 0.038, "tests_on_radicals": {"with s-like spin": {"all_electron_a_in_HSE06_MHz": -275, "VASP's_error_percent": {"HSE06": 3, "r²SCAN": 15, "PBEsol": 6}}, "with pure p spin": {"all_electron_a_in_HSE06_MHz": -58.8, "VASP's_error_percent": {"HSE06": 5, "r²SCAN": 69, "PBEsol": 19}}, "VASP's_error_in_b_in_HSE06_percent": 2}}, "⁴⁷Ti": {"I": "5/2", "γ/2π_MHz/T": -2.404, "Q_barn": 0.302, "natural_abundance_percent": 7.44, "tests_on_radicals": {"with pure d spin": {"all_electron_a_in_HSE06_MHz": 54.8, "VASP's_error_percent": {"HSE06": 21, "r²SCAN": -7}}, "with s-like spin": {"all_electron_a_in_HSE06_MHz": -40.1, "VASP's_error_percent": {"HSE06": -18, "r²SCAN": 28, "PBEsol": -20}}, "VASP's_error_in_b_in_HSE06_percent": 6}}}, "about_the_shells": "No symmetry was imposed on the runs. The approximate point group has those of the crystal's operations that keep the nearby atoms within 0.07 Å (0.2 Å in a flexible network, if its bonds match), and the main spins and their couplings within 15%, in HSE06 or on a mesh if one was run. Spins and tensors are averaged over it, since the supercell and its k-point often have less symmetry than the defect. Where they split like nuclei by more than that, the group found is too low. A shell is the nuclei of one element that lie about as far from the defect's middle and whose principal values match within about 5% of the largest, by symmetry or by chance. Its values are their mean, and its place, neighbours and axis are those of one of them. Only the defect's own atoms, those with the most spin and the most strongly coupled are given, and none that lies nearly as close to the defect's image in the next cell. The values are for one frozen structure, whose spin can be gathered on fewer atoms than ESR finds. A real centre that hops or tunnels between like distortions shows their average, and one on another of the host's sites may differ.", "approximate_point_group": "C1", "shells": [{"nucleus": "⁶⁹Ga", "count": 1, "role": "the defect's own", "place_Å": "0.00 0.00 0.00", "from_the_nearest_atom_with_the_most_spin_Å": 2.04, "neighbours": "6 O at 1.93 to 2.04 Å", "spin_on_each_atom": {"HSE06": -0.006, "DD-PBE0": -0.006, "r²SCAN": -0.007, "PBEsol": -0.005}, "spin_in_its_sphere_in_HSE06": {"s": -0.003, "p": -0.006}, "isotropic_a_MHz": {"HSE06": -54.1, "DD-PBE0": -54.5, "r²SCAN": -56.9, "PBEsol": -55.3}, "axial_b_MHz": {"HSE06": -0.77, "DD-PBE0": -0.63, "r²SCAN": -0.89, "PBEsol": -0.49}, "principal_values_in_HSE06_MHz": [-55.6, -53.4, -53.2], "axis_of_b_in_HSE06": "-0.64 0.65 -0.41", "quadrupole_coupling_eQVzz/h_MHz": {"HSE06": -8.45, "DD-PBE0": -8.18, "r²SCAN": -8.08, "PBEsol": -8.33}, "η_in_HSE06": 0.17}, {"nucleus": "¹⁷O", "count": 1, "role": "the one with the most spin in HSE06", "place_Å": "0.96 -0.97 1.51", "neighbours": "1 Ga at 2.04 Å and 2 Ti at 2.14 Å", "spin_on_each_atom": {"HSE06": 0.89, "DD-PBE0": 0.82, "r²SCAN": 0.79, "PBEsol": 0.535}, "spin_in_its_sphere_in_HSE06": {"s": 0.013, "p": 0.71}, "isotropic_a_MHz": {"HSE06": -52.4, "DD-PBE0": -41.4, "r²SCAN": -96.7, "PBEsol": -20.7}, "core's_part_of_a_in_HSE06_MHz": 113, "axial_b_MHz": {"HSE06": -131, "DD-PBE0": -122, "r²SCAN": -118, "PBEsol": -77.0}, "principal_values_in_HSE06_MHz": [-315, 79.2, 78.3], "axis_of_b_in_HSE06": "0.71 0.71 0.00", "quadrupole_coupling_eQVzz/h_MHz": {"HSE06": -14.1, "DD-PBE0": -12.7, "r²SCAN": -12.0, "PBEsol": -6.33}, "η_in_HSE06": 0.13}, {"nucleus": "¹⁷O", "count": 2, "place_Å": "-1.33 -1.45 2.96", "from_the_nearest_atom_with_the_most_spin_Å": 2.75, "neighbours": "3 Ti at 1.93 to 2.02 Å", "spin_on_each_atom": {"HSE06": 0.026, "DD-PBE0": 0.034, "r²SCAN": 0.035, "PBEsol": 0.039}, "spin_in_its_sphere_in_HSE06": {"s": 0.001, "p": 0.024}, "isotropic_a_MHz": {"HSE06": -6.11, "DD-PBE0": -5.36, "r²SCAN": -7.48, "PBEsol": -3.69}, "core's_part_of_a_in_HSE06_MHz": 3.92, "axial_b_MHz": {"HSE06": -4.81, "DD-PBE0": -5.87, "r²SCAN": -6.15, "PBEsol": -6.21}, "principal_values_in_HSE06_MHz": [-15.7, -1.43, -1.16], "axis_of_b_in_HSE06": "0.87 -0.14 -0.46", "quadrupole_coupling_eQVzz/h_MHz": {"HSE06": 1.81, "DD-PBE0": 1.53, "r²SCAN": 1.4, "PBEsol": 0.93}, "η_in_HSE06": 0.84}, {"nucleus": "¹⁷O", "count": 2, "place_Å": "1.45 -3.23 0.05", "from_the_nearest_atom_with_the_most_spin_Å": 2.74, "neighbours": "3 Ti at 1.92 to 2.04 Å", "spin_on_each_atom": {"HSE06": 0.019, "DD-PBE0": 0.026, "r²SCAN": 0.028, "PBEsol": 0.034}, "spin_in_its_sphere_in_HSE06": {"s": 0.001, "p": 0.018}, "isotropic_a_MHz": {"HSE06": -3.26, "DD-PBE0": -3.05, "r²SCAN": -4.66, "PBEsol": -2.36}, "core's_part_of_a_in_HSE06_MHz": 2.87, "axial_b_MHz": {"HSE06": -3.59, "DD-PBE0": -4.66, "r²SCAN": -4.91, "PBEsol": -5.49}, "principal_values_in_HSE06_MHz": [-10.4, 0.37, 0.28], "axis_of_b_in_HSE06": "-0.44 0.79 0.43", "quadrupole_coupling_eQVzz/h_MHz": {"HSE06": 1.77, "DD-PBE0": 1.53, "r²SCAN": 1.41, "PBEsol": 1.13}, "η_in_HSE06": 0.71}, {"nucleus": "¹⁷O", "count": 2, "place_Å": "3.23 -1.45 2.98", "from_the_nearest_atom_with_the_most_spin_Å": 2.74, "neighbours": "3 Ti at 1.92 to 2.01 Å", "spin_on_each_atom": {"HSE06": 0.017, "DD-PBE0": 0.024, "r²SCAN": 0.026, "PBEsol": 0.032}, "spin_in_its_sphere_in_HSE06": {"s": 0.001, "p": 0.016}, "isotropic_a_MHz": {"HSE06": -3.06, "DD-PBE0": -2.83, "r²SCAN": -4.3, "PBEsol": -2.12}, "core's_part_of_a_in_HSE06_MHz": 2.64, "axial_b_MHz": {"HSE06": -3.35, "DD-PBE0": -4.35, "r²SCAN": -4.61, "PBEsol": -5.18}, "principal_values_in_HSE06_MHz": [-9.77, 0.33, 0.24], "axis_of_b_in_HSE06": "0.79 -0.41 0.46", "quadrupole_coupling_eQVzz/h_MHz": {"HSE06": 1.69, "DD-PBE0": 1.44, "r²SCAN": 1.32, "PBEsol": 0.99}, "η_in_HSE06": 0.75}, {"nucleus": "⁴⁷Ti", "count": 1, "place_Å": "-0.07 0.04 3.09", "from_the_nearest_atom_with_the_most_spin_Å": 2.14, "neighbours": "6 O at 1.81 to 2.14 Å", "spin_on_each_atom": {"HSE06": -0.016, "DD-PBE0": -0.017, "r²SCAN": -0.018, "PBEsol": -0.015}, "spin_in_its_sphere_in_HSE06": {"s": -0.001, "p": -0.003, "d": -0.014}, "isotropic_a_MHz": {"HSE06": 2.91, "DD-PBE0": 2.55, "r²SCAN": 3.78, "PBEsol": 1.84}, "core's_part_of_a_in_HSE06_MHz": -0.79, "axial_b_MHz": {"HSE06": -0.18, "DD-PBE0": -0.17, "r²SCAN": -0.21, "PBEsol": -0.12}, "principal_values_in_HSE06_MHz": [3.25, 2.93, 2.56], "quadrupole_coupling_eQVzz/h_MHz": {"HSE06": -20.5, "DD-PBE0": -20.4, "r²SCAN": -20.2, "PBEsol": -21.2}, "η_in_HSE06": 0.77}, {"nucleus": "⁴⁷Ti", "count": 1, "place_Å": "2.47 -2.48 1.49", "from_the_nearest_atom_with_the_most_spin_Å": 2.14, "neighbours": "6 O at 1.84 to 2.14 Å", "spin_on_each_atom": {"HSE06": -0.02, "DD-PBE0": -0.022, "r²SCAN": -0.024, "PBEsol": -0.019}, "spin_in_its_sphere_in_HSE06": {"s": -0.001, "p": -0.003, "d": -0.019}, "isotropic_a_MHz": {"HSE06": 2.82, "DD-PBE0": 2.46, "r²SCAN": 3.75, "PBEsol": 1.77}, "core's_part_of_a_in_HSE06_MHz": -1.02, "axial_b_MHz": {"HSE06": -0.17, "DD-PBE0": -0.18, "r²SCAN": -0.23, "PBEsol": -0.16}, "principal_values_in_HSE06_MHz": [3.12, 2.86, 2.48], "axis_of_b_in_HSE06": "-0.02 0.00 1.00", "quadrupole_coupling_eQVzz/h_MHz": {"HSE06": -15.9, "DD-PBE0": -14.1, "r²SCAN": -13.8, "PBEsol": -8.98}, "η_in_HSE06": 0.34}, {"nucleus": "⁴⁷Ti", "count": 1, "place_Å": "2.36 2.21 4.49", "from_the_nearest_atom_with_the_most_spin_Å": 4.57, "neighbours": "6 O at 1.91 to 2.02 Å", "spin_on_each_atom": {"HSE06": 0.0, "DD-PBE0": 0.0, "r²SCAN": 0.0, "PBEsol": -0.001}, "isotropic_a_MHz": {"HSE06": -0.28, "DD-PBE0": -0.24, "r²SCAN": -0.23, "PBEsol": 0.01}, "core's_part_of_a_in_HSE06_MHz": -0.01, "axial_b_MHz": {"HSE06": -0.14, "DD-PBE0": -0.15, "r²SCAN": -0.15, "PBEsol": -0.11}, "principal_values_in_HSE06_MHz": [-0.56, -0.15, -0.14], "axis_of_b_in_HSE06": "0.55 0.49 0.68", "quadrupole_coupling_eQVzz/h_MHz": {"HSE06": -17.9, "DD-PBE0": -17.3, "r²SCAN": -17.2, "PBEsol": -15.7}, "η_in_HSE06": 0.27}], "agreement_between_methods": {"about": "Each is against HSE06. The overlap is 1 − Σ|s − s′|/Σ(|s| + |s′|) over all atoms, and is 1 where their spins are the same. The counts and the mean are over the shells above that have a principal value of 5 MHz or more in HSE06, and the mean is of the changes' sizes, in the principal value whose axis lies nearest to that of HSE06's largest.", "DD-PBE0": {"overlap_of_the_atoms'_spins": 0.93, "shells_with_the_same_sign_of_a": "5 of 5", "same_strongest_shell": true, "mean_change_in_the_largest_principal_value_percent": 11}, "r²SCAN": {"overlap_of_the_atoms'_spins": 0.89, "shells_with_the_same_sign_of_a": "5 of 5", "same_strongest_shell": true, "mean_change_in_the_largest_principal_value_percent": 23}, "PBEsol": {"overlap_of_the_atoms'_spins": 0.65, "shells_with_the_same_sign_of_a": "5 of 5", "same_strongest_shell": true, "mean_change_in_the_largest_principal_value_percent": 21}}, "host_crystal": {"space_group": "P4_2/mnm", "primitive_cell_Å": ["0.0000 0.0000 2.9532", "4.5962 0.0000 0.0000", "0.0000 4.5962 0.0000"], "supercell_matrix": [[3, 0, 2], [-3, 2, 0], [-3, 0, 2]], "nearest_image_Å": 12.8}, "run_times": ["a rough start in PBEsol or PBEsol+U, an HSE06 relaxation, and the couplings in HSE06 and then in the three other methods, in VASP (144 atoms): 5,100 s on 16 vCPUs (AMD EPYC)."]}